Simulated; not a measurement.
{"formula": "Rb3CuF5", "space_group": "P4/mbm", "property": "relaxed structure and formation energy", "method": {"name": "r²SCAN+U (U = 3 eV on Cu)", "program": "dft", "known_error": "On oxides, oxysalts and halides of mono- and divalent Cu in our tests, each left out of the fit of its elements' energies, it missed measured formation enthalpies by 0.02 eV per atom on average. Its competing phases and elements may have used any of our builds. Put on one zero, their energies agreed within 0.13 meV per atom in nine of ten, but about one magnetic run in fifty ended in another state."}, "notes": ["A learned potential took the relaxation's first steps, and DFT finished it. No distortion of lower symmetry was looked for, except any that an order of spins or orbitals brings, so the crystal may be unstable against one.", "The hull is built from a list of measured and predicted phases of these elements, in the same method. Most of those were relaxed by a learned potential and then loosely by DFT, which in a few left the potential's cell as it was.", "The energies of the metals with a U, and of O₂, F₂ and Cl₂, each have a shift that is fitted to measured formation enthalpies.", "A label such as Rb1 counts that element's sites, in the structure's order.", "The formation energy is relative to bcc Rb, Cu's fitted energy and F₂'s fitted energy.", "Our list of phases has no other structure of this formula, so none was compared.", "In our tests on five chlorides and bromides, the gap in r²SCAN with a U was up to 1.5 eV too narrow. We have tested no fluoride, whose gap may be several eV too narrow.", "r²SCAN+U can choose the wrong magnetic order, or give one to a crystal that really has none."], "caution": "Some of these results are doubtful; see the notes after them.", "structure": {"cell": {"a": 7.33, "c": 6.379}, "sites": [["Rb", "2a", 0, 0, 0], ["Rb", "4h", 0.1736, 0.6736, 0.5], ["Cu", "2d", 0, 0.5, 0], ["F", "2b", 0, 0, 0.5], ["F", "8k", 0.3705, 0.8705, 0.2038]], "relaxed_in": "r²SCAN+U (U = 3 eV on Cu)", "before_relaxation": {"source": "a calculated one from the Alexandria database", "space_group": "P4/mbm", "cell": {"a": 7.506, "c": 6.458}, "sites": [["Rb", "2a", 0, 0, 0], ["Rb", "4h", 0.1769, 0.6769, 0.5], ["Cu", "2d", 0, 0.5, 0], ["F", "2b", 0, 0, 0.5], ["F", "8k", 0.3722, 0.8722, 0.2048]]}}, "values": {"formation_energy_eV_per_atom": -2.593, "energy_above_hull_meV_per_atom": 47, "band_gap_eV": 3.18, "gap_is_direct": true, "least_direct_gap_eV": 3.18, "density_g_per_cm3": 4.02, "volume_Å3_per_atom": 19.04, "magnetic_order": "ferromagnetic", "kind_of_order_is_decided_in_this_method": false, "net_moment_μB_per_formula_unit": 1.0, "dimensions_of_bonding": 3, "is_polar": false, "nearest_neighbours_Å": {"Cu–F": 1.87, "Rb–F": 2.71}, "neighbours": {"Rb1": "10 F (8 at 3.16 and 2 at 3.19 Å)", "Rb2": "8 F (2 at 2.71, 2 at 2.78 and 4 at 2.93 Å)", "Cu": "4 F at 1.87 Å [CuF₄ square]", "F1": "6 Rb (4 at 2.71 and 2 at 3.19 Å)", "F2": "1 Cu at 1.87 Å and 5 Rb (1 at 2.78, 2 at 2.93 and 2 at 3.16 Å)"}, "shortest_distances_of_other_pairs_Å": {"Rb–Rb": 3.6, "Rb–Cu": 3.66}, "lowest_mixture_of_other_formulas": [{"formula": "Rb2CuF4", "space_group": "Cmce", "share_of_atoms": 0.778, "formation_energy_eV_per_atom": -2.571, "structure_is_by_analogy": true}, {"formula": "RbF", "space_group": "Fm-3m", "share_of_atoms": 0.222, "formation_energy_eV_per_atom": -2.881, "structure_is_from": "the Materials Project"}], "energy_above_that_mixture_meV_per_atom": 47}, "notes_on_the_results": {"notes": ["The lowest orders that were compared lie within 1 meV per magnetic atom of each other, so in this method the crystal would order only below about 10 K, if at all, unless other pairs of spins couple more strongly.", "The relaxed crystal is itself among the listed phases, one from Alexandria.", "The magnetic order is undecided, since the lowest states are too close to rank with confidence.", "Occupations of the d shells' natural orbitals, out of 1 for each spin, with U = 3 eV on Cu: Cu, majority 1.00 × 2, 0.99 × 2, 0.98 and minority 1.00 × 2, 0.99, 0.97, 0.28.", "The electrons with a U may settle in several states, and this is the lowest that a search found in this cell.", "The band gap is direct, at Z. Both edges of the gap belong to the minority spin. The conduction bands are as low at R, to within 0.01 eV."]}, "run_times": {"relaxation_and_ground_state": ["The learned potential PET-MAD, first guess at the structure, which DFT may not use (18 atoms): 9 s on 4 vCPUs (AMD EPYC).", "r²SCAN+U single point, 11 runs: from 10 s (18 atoms, 36 k-points, light settings) to 51 s (18 atoms, 108 k-points, spin-polarised) on 4 vCPUs (Intel Xeon), summing to 5.3 min.", "r²SCAN+U single point, 5 runs (spin-polarised): from 11 s to 18 s (both of those: 36 atoms, 16 k-points, light settings) on 16 vCPUs (Intel Xeon), summing to 69 s.", "r²SCAN+U search for the lowest filling of the orbitals, 2 runs (18 atoms, 8 k-points, spin-polarised, light settings): 15 to 31 s each on 4 vCPUs (Intel Xeon).", "r²SCAN+U relaxation (18 atoms, 36 k-points, spin-polarised, 4 steps): 15 s on 16 vCPUs (Intel Xeon).", "r²SCAN+U single point with band energies, 2 runs (18 atoms, 108 k-points, spin-polarised): 19 s (bands at 14 k-points) and 20 s (bands at 36 k-points) on 16 vCPUs (Intel Xeon).", "Together these used 58 vCPU-minutes."]}}